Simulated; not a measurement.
{"formula": "La2Pt3AgAl4", "space_group": "P-4m2", "property": "optical response and colour of a metal", "method": {"name": "r²SCAN", "program": "dft", "known_error": "In our tests on 21 metals, its reflectance near 633 nm missed the measured one by 4 percentage points in the median, but by 19 to 28 in copper, TiN and AuAl₂, and in an earlier test by 38 in VN."}, "notes": ["The spectrum is that of independent particles, without local fields or spin–orbit coupling. The free electrons' damping isn't calculated, but taken as 0.1 eV. The transitions between bands are smeared by 0.1 eV, and their lifetimes, which would smooth peaks and dips, are left out.", "A reflectance is a flat surface's at normal incidence, and the colour is that of its mirror reflection in daylight. They and ε are means over polarisations. The film is free-standing and has that mean ε, and the sunlight is AM1.5G. The sphere is far smaller than the wavelength, and a value for a range is a mean over photon energy.", "r²SCAN misplaces the f levels of La, so the transitions from or to them are unreliable.", "The lowest plasmon is taken as the first energy at which ε₁ rises through zero with an ε₂ under 2, or under 5 if that zero is sharp. The strongest peak of energy loss can lie far higher. Over 8 eV ε₁ often grazes zero, so the plasmon can be many eV wide, and another zero could have counted. Its energy hasn't been tested against measurement."], "structure": {"cell": {"a": 4.378, "c": 10.386}, "sites": [["La", "2g", 0, 0.5, 0.2546], ["Pt", "1a", 0, 0, 0], ["Pt", "2g", 0, 0.5, 0.6289], ["Ag", "1b", 0.5, 0.5, 0], ["Al", "1c", 0.5, 0.5, 0.5], ["Al", "1d", 0, 0, 0.5], ["Al", "2g", 0, 0.5, 0.8696]], "relaxed_in": "r²SCAN", "starting_structure": "a calculated one from the Alexandria database"}, "values": {"unscreened_plasma_energy_of_free_electrons_eV": 4.25, "least_unscreened_plasma_energy_over_polarisations_eV": 2.84, "polarisation_of_plasmon_and_onset": "across c", "lowest_plasmon_eV": 13.27, "interband_onset_eV": null, "reflectance_percent": {"450 nm": 53, "550 nm": 56, "633 nm": 62, "650 nm": 63}, "permittivity_at_633_nm": {"ε1": -7.8, "ε2": 13}, "interband_ε2": {"0.5 eV": 85, "0.75 eV": 55, "1 eV": 32, "1.25 eV": 26, "1.5 eV": 24, "2 eV": 13, "3 eV": 5.9, "5 eV": 7.8}, "plasmonic_quality_−ε1/ε2_at_633_nm": 0.58, "colour_CIELAB": {"L*": 80, "a*": 3, "b*": 5, "C*": 5}, "sunlight_absorbed_by_an_opaque_piece_percent": 37, "daylight_through_a_10_nm_film_percent": 34, "width_of_hyperbolic_range_eV": 0.0, "absorption_of_a_small_sphere_in_water_um2_per_um3": {"400 to 700 nm": 27, "700 to 1350 nm": 5.2}, "mean_interband_ε2_from_800_to_2500_nm": 39}, "ground_state": {"method": "r²SCAN", "program": "dft", "energy_above_hull_meV_per_atom": 22, "magnetic_order": "none"}, "notes_on_the_results": {"notes": ["The free electrons' plasma energy is 4.25 eV (4.8 across c and 2.8 along c). The plasmon is given for light polarised across c, where the crystal conducts best. That polarisation's ε₁ first rises through zero at 3.21 eV, but with an ε₂ of 5.9 that is too damped to count as a plasmon. The lowest zero that is sharp, or has little loss, is the plasmon at 13.27 eV.", "Up to 8 eV, the mean ε₂ of the transitions between bands has a local peak of 8.3 at 4.8 eV. For light polarised across c, the ε₂ of the transitions between bands is already over 1 at 0.3 eV, the lowest energy that is looked at, so no onset is given. A clear window, in which it stays under 1 just above the plasmon, is looked for only where the plasmon lies under 5 eV.", "At 633 nm, depending on the polarisation, it reflects 59% across c and 67% along c, a contrast of 8 points.", "Between 0.5 and 5 eV, a small sphere of it in water absorbs with its most prominent peak at 2.99 eV, where its cross-section for each volume is 49 μm² per μm³ and ε is −2.8 + 5.9i for the polarisation that absorbs most. By 5 eV that cross-section has risen further, to 60. The sphere's plasmon needs ε₁ near −3.5 and a small ε₂.", "From 5.23 eV to 5.56 eV, ε₁ is negative for one polarisation and positive for another, and that is the widest of several such stretches. But to count as hyperbolic it has to be larger in size than ε₂ in both, and no such range is 0.05 eV wide. Within that stretch it comes nearest at 5.40 eV, where ε is −0.76 + 7.0i across c and 0.25 + 7.0i along c."]}, "run_times": {"this_property": ["r²SCAN single point with independent-particle optics (10 atoms, 294 k-points, 147-point k-mesh for the optics, 155 bands, k·p interpolation between the k-points): 87 s on 4 vCPUs (AMD EPYC)."]}}